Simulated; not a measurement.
{"formula": "Ti2RhAu", "space_group": "I4/mmm", "property": "magnetic ground state among collinear orders", "method": {"name": "r²SCAN", "program": "dft", "known_error": "On metals with no moment on V to Ni or in an f shell in our tests, it told rightly whether a magnet has a net moment or is an antiferromagnet in 4 of 7, gave moments to 7 of 18 that have no magnetic order, and made weak magnets' moments several times too large. Its competing phases and elements may have used any of our builds. Put on one zero, their energies agreed within 0.13 meV per atom in nine of ten, but about one magnetic run in fifty ended in another state."}, "notes": ["The moments are spins alone, and a site's is that within a sphere whose radius is about 0.4 of its atom's shortest bond.", "The values with spin–orbit coupling rest on a further run, with no atom moved and the spins started along c. All the others leave it out.", "r²SCAN can give a metal moments that are too large, or that the real one lacks, and can choose the wrong order."], "caution": "Some of these results are doubtful; see the notes after them.", "values": {"magnetic_order": "antiferromagnetic", "kind_of_order_is_decided_in_this_method": true, "net_moment_μB_per_formula_unit": 0.0, "site_moments_μB": {"Ti": [0.6, -0.6]}, "with_spin_orbit": {"sizes_of_spin_moments_μB": {"Ti": 0.6}}, "without_it_on_the_same_k_points": {"sizes_of_spin_moments_μB": {"Ti": 0.59}}, "list_of_orders": [{"order": "the ground state's order (spins opposed in none of the Ti–Ti pairs at 2.83 Å and all at 3.89 Å)", "energy_meV_per_magnetic_atom": -5.8}, {"order": "spins opposed in none of the Ti–Ti pairs at 2.83 Å and half at 3.89 Å", "energy_meV_per_magnetic_atom": -3.0}, {"order": "parallel spins", "energy_meV_per_magnetic_atom": 0}, {"order": "spins opposed in 1/4 of the Ti–Ti pairs at 2.83 Å and none at 3.89 Å", "energy_meV_per_magnetic_atom": 6.2}]}, "structure": {"cell": {"a": 4.01, "c": 7.753}, "sites": [["Ti", "4d", 0, 0.5, 0.25], ["Rh", "2a", 0, 0, 0], ["Au", "2b", 0, 0, 0.5]], "relaxed_in": "r²SCAN", "starting_structure": "a calculated one from the Alexandria database"}, "ground_state": {"method": "r²SCAN", "program": "dft", "energy_above_hull_meV_per_atom": 69}, "notes_on_the_results": {"notes": ["By their coarse meshes of k-points, the list's energies can be several meV off.", "Spins are parallel out to 2.84 Å, and opposed in all of the Ti–Ti pairs at 3.88 Å and in none at 4.01 Å. The spins form alternating (001) layers, 3.9 Å apart.", "This is the lowest state found from 11 collinear starts. The list's distances and energies, per Ti, are from rougher runs with fewer k-points, on the structure relaxed from parallel spins. With the two compared states relaxed and with the full k-points, this state lies 7.8 meV per Ti below parallel spins. The list leaves out further states, from +16.3 up."]}}